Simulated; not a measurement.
{"formula": "FeGaF5", "space_group": "Immm", "property": "band gap and magnetic moments under pressure", "method": {"name": "r²SCAN+U (U = 2.5 eV on Fe), from cells of slightly less and more volume with the shape and atoms relaxed, at 0 K", "program": "dft", "known_error": "In our tests of r²SCAN on nine mostly stiff crystals without moments, the gap's dE/d ln V was on average 1.0 eV from the measured one and its dE/dP 7 meV per GPa, though a soft crystal's error per GPa can be many times that, and those tests say nothing of a magnet's slopes."}, "notes": ["The remaining notes are on the crystal's structure and ground state.", "In our tests on five chlorides and bromides, the gap in r²SCAN with a U was up to 1.5 eV too narrow. We have tested no fluoride, whose gap may be several eV too narrow.", "r²SCAN+U can choose the wrong magnetic order, or give one to a crystal that really has none."], "caution": "Some of these results are doubtful; see the notes after them.", "structure": {"cell": {"a": 3.707, "b": 6.289, "c": 7.632}, "sites": [["Fe", "2a", 0, 0, 0], ["Ga", "2c", 0.5, 0.5, 0], ["F", "2d", 0.5, 0, 0.5], ["F", "4h", 0, 0.3004, 0.5], ["F", "4i", 0, 0, 0.2535]], "relaxed_in": "r²SCAN+U (U = 2.5 eV on Fe)", "starting_structure": "a calculated one from the Alexandria database"}, "values": {"gap_slope_with_pressure_meV_per_GPa": 22.3, "gap_slope_with_log_volume_eV": -2.29, "least_direct_gap_slope_with_log_volume_eV": -2.29, "log_moment_slope_with_log_volume": 0.01, "hydrostatic_bulk_modulus_GPa": 103}, "ground_state": {"method": "r²SCAN+U", "program": "dft", "energy_above_hull_meV_per_atom": 27, "band_gap_eV": 3.1, "magnetic_order": "antiferromagnetic"}, "notes_on_the_results": {"notes": ["With 2% less and more volume (steps of 0.02 in ln V), and the shape and atoms relaxed, in the same magnetic order, the pressure changes by +2.16 and −1.95 GPa, which is a bulk modulus of 103 GPa. Each 1% of volume changes a by 0.26%, b by 0.52% and c by 0.22%.", "The r²SCAN+U gap changes by +48 meV when squeezed and by −43 meV when stretched, so dE/d ln V is −2.29 eV and dE/dP is 22.3 meV per GPa.", "The gap stays direct, so the least direct gap has nearly the same slope.", "The integral of the spin density's size, which is 0.57 μB per atom, changes by −0.03% when squeezed and by +0.03% when stretched, so d ln m/d ln V is 0.01.", "Its elastic constants didn't settle whether the structure is mechanically stable, and these results are for it with its symmetry kept."]}, "run_times": {"this_property": ["r²SCAN+U relaxation in a fixed cell, 7 runs (14 atoms, 243 k-points, spin-polarised): from 12 s (3 steps) to 26 s (4 steps) on 16 vCPUs, summing to 2.3 min.", "r²SCAN+U single point with band energies, 3 runs (14 atoms, 243 k-points, bands at 42 k-points, spin-polarised): 12 to 19 s each on 16 vCPUs (AMD EPYC), summing to 44 s.", "Together these used 48 vCPU-minutes."]}}